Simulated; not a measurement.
{"formula": "NaRa3RuO6", "space_group": "R-3c", "property": "band gap", "method": {"name": "HSE06, without phonons or spin–orbit coupling", "program": "dft", "known_error": "In our one test on a magnet of a 4d or 5d metal HSE06's gap was about 2 eV wider than the measured one, and in 44 magnetic insulators of 3d metals it missed by 0.7 eV on average."}, "notes": ["Excitations within a partly filled d shell can absorb light far below this gap.", "Spin–orbit coupling, which is left out, may change this gap.", "Coordinates of k are in the reciprocal axes of the conventional cell.", "The remaining notes are on the crystal's structure and ground state.", "Nearly all the compounds of Ra from which the hull is built are copies of like elements' compounds, so a missing competing phase is likelier than usual.", "The magnetic orders were compared without spin–orbit coupling, which is strong on Ru, and can change which is lowest.", "r²SCAN can choose the wrong magnetic order, or give one to a crystal that really has none."], "values": {"band_gap_eV": 2.89, "gap_type": "direct", "valence_top_at": "zone-boundary point k = (0.5, 0, 0.5)", "conduction_bottom_at": "zone-boundary point k = (0.5, 0, 0.5)", "least_direct_gap_eV": 2.89, "band_gap_with_spin_orbit_eV": null}, "structure": {"cell": {"a": 10.407, "c": 12.053}, "sites": [["Na", "6a", 0, 0, 0.25], ["Ra", "18e", 0.3556, 0, 0.25], ["Ru", "6b", 0, 0, 0], ["O", "36f", 0.015, 0.1615, 0.4025]], "relaxed_in": "r²SCAN", "starting_structure": "a guess, made by putting other elements into another crystal's structure, with its cell estimated from like compounds, by learned potentials and a fit to DFT's volumes"}, "ground_state": {"method": "r²SCAN", "program": "dft", "energy_above_hull_meV_per_atom": 0, "band_gap_eV": 1.64, "band_gap_with_spin_orbit_eV": 1.56, "magnetic_order": "antiferromagnetic"}, "notes_on_the_results": {"notes": ["HSE06 with spin–orbit coupling isn't set up here for magnets. The change that the coupling makes in r²SCAN would leave a gap of 2.81 eV, but what it does to this partly filled shell there needn't hold in HSE06."]}, "run_times": {"this_property": ["HSE06 single point with band energies (22 atoms, 3×3×3 k-mesh, bands at 1 k-point, spin-polarised): 34 s on 32 vCPUs (AMD EPYC)."]}}